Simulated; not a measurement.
{"fragment": "N2", "formula": "N2", "covered_by": "F*, 12 in the cell, or 10.7 a nm²", "face": "Mo(110)", "about": "Part of a network of reactions for the thermal atomic layer deposition of Mo on itself. The slab was cut from the crystal at rev-vdW-DF2's lattice (a = 3.149 Å), and is 6.7 Å thick, with its lowest 50% of atoms held. In rev-vdW-DF2's tests of this slab with Cl, CO and an adatom, a finer k-mesh than the energies' moved an energy of adsorption by up to 0.03 eV (1.5%), a wider cell (where the site was the same) by 0.02 eV (0.8%), and more held layers by 0.02 eV (0.9%), where the percentages are of those energies' mean size. ", "method": "Plane-wave PAW DFT in our DFT code. rev-vdW-DF2 made the structures and vibrations, from starts that learned potentials proposed, and r²SCAN+rVV10, optB88-vdW and RPBE are single points on those structures. optB88-vdW is close kin to rev-vdW-DF2, so their agreement shows little. RPBE has no dispersion, so it binds large fragments too weakly, to the slab and to each other. A star marks what is adsorbed. Energies are electronic, with no zero-point energy unless they say so. PET-MAD ran with D3 dispersion. The slab is Mo64, with its lowest 32 atoms held, in a cell of 1.12 nm² by 22.5 Å, with a dipole correction. Its k-mesh is 2×2 shifted for structures and 3×3 for energies, which are extrapolated from a Gaussian smearing of 0.2 eV. Each energy had a search for lower electronic states. rev-vdW-DF2's also tested for a magnet, and the other methods have spin only where it found one. In a bond or a structure the slab's atoms are marked (s) and the layer's (l), and z is from the slab's highest atom under the layer alone. Atoms count as bonded within 1.22 times the sum of their covalent radii plus 0.1 Å, and hollows of different stacking aren't told apart. Wavenumbers are with the slab held still, so by the reduced mass the stretch of a bond to one of its atoms is too low, by up to about half where that atom is much the lighter. The layer is held still too, so the stretch of a heavy atom's bond to one of its light atoms can be several times too low. The layer's copies are spectators, and whatever the equation names is added to them. Every structure has that same count, which stay whole on the slab but are arranged anew, and its energy is taken against the layer alone, as its own search arranged it, which needn't be the lowest way. What is added can squeeze the spectators into the rest of a small cell, which can cost more than on a wide face at this coverage. Only a metal atom that is added, bare or in a complex, may bond to spectators, and not if one of its ligands is their like. Any other bond to one counts as another species, and so as another step. Whether such a layer would form, or last at a process's temperature, isn't tested here.", "the_layer_alone_in_rev-vdW-DF2": {"copies_by_their_bonds": {"F to 3 Mo": 8, "F to 2 Mo": 4}}, "known_errors": ["Against 9 binding energies of H, O and small molecules on Ru, Rh and Ir, derived from measurements, the mean absolute error was 0.33 eV (29% of the mean size) in rev-vdW-DF2, 0.49 (43%) in r²SCAN+rVV10, 0.33 (29%) in optB88-vdW and 0.29 (25%) in RPBE. In rev-vdW-DF2, all of them were too strong. RPBE's error is mostly that of NH₃ and two alkanes, which it binds too weakly or not at all. In rev-vdW-DF2, 7 differences between them of over 0.2 eV (0.61 on average) were 25% off, and 100% had the right sign. So rev-vdW-DF2 missed our pass mark (0.2 eV and 25%, with differences under 50% off and 85% right in sign). Trends between faces are barely tested. No measured case had a halogen, a precursor or a large ligand, or was on Mo or a compound.", "That check is of clean faces. Among spectators only two values were checked, water's binding among O on Ru and CO's barrier to burning among O on Rh (with 0.44 of a layer, against the measured 0.5), and the mean absolute error was 0.18 eV (20% of the mean size) in rev-vdW-DF2, 0.33 (37%) in r²SCAN+rVV10, 0.18 (21%) in optB88-vdW and 0.27 (30%) in RPBE. These are too few for a pass.", "A lower arrangement may exist. A fragment that is no step's reactant has seldom had such a start.", "Of 161 random states and tops on covered faces, a search twice as long from another seed found one lower by over 0.1 eV for 29 (18%), by 1.12 eV at most, and only a higher one for 25. It found one for 1 of the 2 that had none.", "In 14 random cases with no spin in the narrower cells, VASP's r²SCAN+rVV10 gave the saddles' heights over their two ends within 0.008 eV of this program's on average (1.0% of their mean size), and 0.04 eV at worst."], "search": "The learned potential PET-MAD relaxed 56 starts, and then 32 changes to the lowest. Another learned potential relaxed the lowest again. DFT relaxed 5 of the proposed structures.", "reaction": "N2(g) → N2*", "its_energy_eV": {"covered": {"rev-vdW-DF2": -1.06, "r²SCAN+rVV10": -1.22, "optB88-vdW": -0.89, "RPBE": -0.22, "range": "1.00 eV, 118% of their mean size (0.33 eV without RPBE)", "signs": "agree"}, "clean": {"rev-vdW-DF2": -1.61, "r²SCAN+rVV10": -1.8, "optB88-vdW": -1.5, "RPBE": -0.78}}, "rise_from_the_clean_face_eV": {"rev-vdW-DF2": 0.54, "r²SCAN+rVV10": 0.58, "optB88-vdW": 0.61, "RPBE": 0.55, "range": "0.07 eV, 12% of their mean size (0.07 eV without RPBE)", "signs": "agree"}, "in_rev-vdW-DF2": {"bonded": "N to 3 Mo (×2)", "bonded_on_the_clean_face": "N to 3 Mo (×2)", "bonds_to_the_slab_Å": {"N1–Mo(s)": [2.06, 2.15, 2.27], "N2–Mo(s)": [2.09, 2.1, 2.26]}, "own_bonds_Å": {"N1–N2": 1.33}, "bader_charge_e": -1.37, "bader_charges_e": {"N1": -0.69, "N2": -0.68}, "work_function_eV": {"the_layer_alone": 5.59, "with_it": 6.02}, "wavenumbers_cm-1": "289 302 339 402 426 1076", "to_the_nearest_spectators_Å": ["N2–F(l) 2.85", "N2–F(l) 2.94", "N1–F(l) 3.63"], "structure_Å": "N1 0.00 0.00 1.22; N2 -1.15 0.66 1.20; Mo(s) -1.59 -0.85 -0.16; Mo(s) 1.23 -0.99 -0.10; Mo(s) 0.43 1.69 -0.04; Mo(s) -2.43 1.74 -0.06; F(l) 0.37 3.04 1.62; F(l) -2.24 3.38 1.39; F(l) 3.58 0.51 1.58"}, "run_times": ["a search for a fragment's layers with the learned potential PET-MAD (90 atoms): 5,253 s on 16 vCPUs (AMD EPYC).", "anneals by molecular dynamics, and relaxations with a learned potential, and not DFT (76 atoms): 202 s on one shared H100.", "relaxations with a learned potential, and not DFT, 2 runs (76 to 78 atoms): 2 s each on one shared H100.", "rev-vdW-DF2 relaxation of a slab in our DFT code, 10 runs (76 to 78 atoms): 44 to 447 s each on 16 vCPUs (AMD EPYC, Intel Xeon).", "rev-vdW-DF2 single point on a slab in our DFT code, with a search for lower electronic states, 3 runs (76 to 78 atoms): 23 to 456 s each on 16 vCPUs (AMD EPYC, Intel Xeon).", "a search for a fragment's poses with the learned potential PET-MAD (66 atoms): 85 s on 16 vCPUs (AMD EPYC).", "a search for a fragment's poses among spectators with the learned potential PET-MAD (78 atoms): 468 s on 16 vCPUs (Intel Xeon).", "r²SCAN+rVV10 single point on a slab in our DFT code, with a search for lower electronic states, 2 runs (76 to 78 atoms): 129 to 183 s each on 16 vCPUs (AMD EPYC, Intel Xeon).", "optB88-vdW single point on a slab in our DFT code, with a search for lower electronic states, 2 runs (76 to 78 atoms): 45 to 62 s each on 16 vCPUs (AMD EPYC).", "RPBE single point on a slab in our DFT code, with a search for lower electronic states, 2 runs (76 to 78 atoms): 31 to 117 s each on 16 vCPUs (AMD EPYC, Intel Xeon).", "rev-vdW-DF2 force constants of an adsorbate by finite differences in our DFT code (78 atoms): 329 s on 16 vCPUs (Intel Xeon)."]}